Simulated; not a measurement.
{"formula": "Ge2MoO6", "space_group": "C2/c", "property": "orbital make-up of the electronic states", "method": {"name": "r²SCAN+U (U = 2.7 eV on Mo), with Löwdin's projections of the states", "program": "our DFT code", "known_error": "In our tests on eleven compounds of Cr to Ni, VASP's U, which acts on other orbitals than our DFT code's, gave the d states 1 to 9 points more of the valence edge, in one made the lowest empty state another band's, and moved the d states' centre up by up to 0.4 eV and the anion's p down by up to 0.6 in the five where those were compared, while another choice of orbitals often changes a share by 10 to 60% of itself."}, "notes": ["Our DFT code projects the states on free atoms' orbitals, made orthogonal by Löwdin's method, and our own script averages over energy, so counts and shares are approximate.", "A shell's centre is the mean energy of the middle 80% of its filled states, over all its element's atoms, and its marks are the means around their 10% and 90% points. Its count includes its share of the bonds, so a formally empty shell has one too.", "What a shell has below the lowest energy that is counted, as in the 2s bands of N, O and F, is left out, so its count can be short.", "Energies are from the valence-band top, and states are counted down to −12 eV, or −17 for Ge 4s. A shell may have gaps between its marks, so its centre is a mean and needn't be a level. Weight in a distant band can pull a mark far out, and the centre too.", "The U lowers the filled states of the shell that it acts on and raises the empty ones, so these figures depend on its size.", "The shares of the highest filled and the lowest empty state are means over any states that are degenerate with them. Those within 0.3 eV can differ, since a flatter band nearby can outweigh that state.", "The rest of the states lies in shells that aren't named, such as most elements' outer s, or in no orbital, as between the atoms. Most metals' empty p shells aren't projected on, so their neighbours' counts and shares take in part of that weight.", "The remaining notes are on the crystal's structure and ground state.", "The gap in r²SCAN+U may be too narrow, but a U on Mo or W can also open a gap in a crystal that is really a metal.", "r²SCAN+U can choose the wrong magnetic order, or give one to a crystal that really has none."], "caution": "The crystal's structure or ground state is in some doubt; see the notes after the results.", "values": {"filled_shells": {"Ge 4s": {"electrons_per_atom": 0.5, "centre_eV": -8.96, "lower_mark_eV": -10.1, "upper_mark_eV": -6.3}, "Ge 4p": {"electrons_per_atom": 0.9, "centre_eV": -5.65, "lower_mark_eV": -7.3, "upper_mark_eV": -3.1}, "Mo 4d": {"electrons_per_atom": 3.7, "centre_eV": -3.81, "lower_mark_eV": -6.9, "upper_mark_eV": -0.3}, "O 2p": {"electrons_per_atom": 5.0, "centre_eV": -3.89, "lower_mark_eV": -7.2, "upper_mark_eV": -2.0}}, "shares_within_0.3_eV_of_the_valence_band_top_percent": {"O 2p": 50, "Mo 4d": 45, "Ge 4p": 1, "Ge 4s": 1, "the rest": 3}, "shares_within_0.3_eV_of_the_conduction_band_bottom_percent": {"Mo 4d": 67, "O 2p": 22, "Ge 4s": 3, "Ge 4p": 3, "the rest": 5}, "shares_of_the_highest_filled_state_percent": {"O 2p": 53, "Mo 4d": 43, "Ge 4p": 1, "the rest": 2}, "shares_of_the_lowest_empty_state_percent": {"Mo 4d": 68, "O 2p": 12, "Ge 4s": 10, "Ge 4p": 2, "the rest": 7}, "other_spins_edge_below_the_valence_band_top_eV": 1.65, "other_spins_edge_above_the_conduction_band_bottom_eV": 0.99, "top_and_bottom_have_opposite_spins": false}, "structure": {"cell": {"a": 9.91, "b": 9.035, "c": 5.649, "beta": 109.71}, "sites": [["Ge", "8f", 0.1961, 0.0879, 0.2373], ["Mo", "4e", 0, 0.4077, 0.25], ["O", "8f", 0.1138, 0.4272, 0.6428], ["O", "8f", 0.1308, 0.0087, 0.4571], ["O", "8f", 0.1357, 0.2683, 0.1957]], "relaxed_in": "r²SCAN+U (U = 2.7 eV on Mo)", "starting_structure": "a calculated one from the Alexandria database"}, "ground_state": {"method": "r²SCAN+U", "program": "our DFT code", "energy_above_hull_meV_per_atom": 109, "magnetic_order": "ferromagnetic"}, "notes_on_the_results": {"notes": ["The remaining notes are on the crystal's structure and ground state.", "The electrons with a U may settle in several states, and this is the lowest that a search found in this cell.", "A U works against bonds between atoms of Mo or W, and favours moments in their place: in our tests with r²SCAN, it removed the pairs of MoO₂'s measured structure, and took the real La₂Mo₂O₇ from 9 to 67 meV per atom above the hull. Here such atoms have moments and lie near enough to bond, so those moments, the structure and any gap may be false, and the crystal may seem more stable than it is."]}, "run_times": {"this_property": ["Our DFT code, r²SCAN+U single point with density of states (18 atoms, 80 k-points, 891-point k-mesh for the density of states, spin-polarised): 62 s on 16 vCPUs (AMD EPYC)."]}}